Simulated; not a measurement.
{"formula": "Tl3BS3", "space_group": "P2_1/m", "property": "point defect", "of": {"defect": "S vacancy", "site": ["S", "4f", 0.2497, 0.5881, 0.178]}, "method": {"name": "HSE06 supercell at one k-point, with the atoms held where r²SCAN left them after a search in PBEsol, and corrected for its size", "program": "VASP 6.6.1, with our DFT code for the band gap and the permittivities, and pydefect 0.10.1 for the correction", "known_error": "Seven anion vacancies' levels were 0.5 eV from measured ones on average."}, "notes": ["Charges from +2 to −2 were calculated, in a supercell of 56 atoms whose images lie 11.9 Å apart. There, at one mean-value k-point, away from Γ, VASP relaxed eleven defect structures with PBEsol, and then, with r²SCAN, the best at each charge that the defect held. A relaxation stops, often at its first step in the second functional, once it is predicted to gain under 4 meV more in the first or 8 meV in the second, and that gain is counted. One that runs out of steps may have up to 50 meV left. The size correction (after Kumagai and Oba) uses a static permittivity of 22 to 26 by axis. Of two sites it is on the one that is lowest at a charge of +2, by 0.03 eV in PBEsol. Its other charges were started only there, and on another site its levels may differ.", "Only the nearest neighbours are listed, so longer bonds may be left out.", "The remaining notes are on the crystal's structure and ground state.", "The gap in r²SCAN is typically 20 to 30% too narrow, by our tests.", "With spin–orbit coupling a gap in r²SCAN is usually too narrow, so it needn't be nearer the real one than the gap without."], "structure": {"cell": {"a": 5.581, "b": 9.807, "c": 6.716, "beta": 97.71}, "sites": [["Tl", "2e", 0.1675, 0.25, 0.0168], ["Tl", "4f", 0.2772, 0.5517, 0.6728], ["B", "2e", 0.6102, 0.25, 0.7393], ["S", "2e", 0.3252, 0.25, 0.5713], ["S", "4f", 0.2497, 0.5881, 0.178]], "relaxed_in": "r²SCAN", "starting_structure": "a measured one from the Crystallography Open Database"}, "values": {"host_band_gap_eV": 1.76, "stable_charges": [2, 0], "further_charges_may_be_stable": true, "transition_levels": [{"charges": "+2/0", "above_valence_band_eV": 1.52, "below_conduction_band_eV": 0.24}]}, "ground_state": {"method": "r²SCAN", "program": "our DFT code", "energy_above_hull_meV_per_atom": 0, "magnetic_order": "none"}, "notes_on_the_results": {"notes": ["VASP then ran HSE06 on five of the defect's structures and on the perfect cell, with the atoms held. Those are the states that were stable in r²SCAN or might become so, and the hybrid hasn't tested any other charge. The valence-band top is the perfect cell's highest level, moved by r²SCAN's step from its k-point to the true top, and the gap of 1.8 eV is HSE06's by our DFT code. These values leave out spin–orbit coupling, which narrows the ground state's gap by 0.13 eV.", "As the Fermi level rises through the gap, the defect's charge goes from +2 to 0. (+2/0) lies 1.52 eV above the valence-band top and 0.24 eV below the conduction-band bottom. It takes more than one electron at once, but there the charge +1 lies 0.04 eV higher, so near that a negative U isn't shown. No negative state was found to be stable in the gap (though the crossing (0/−1) lies only 0.08 eV inside the conduction band).", "Counting from the valence-band top, the study from r²SCAN's energies, in the same gap, has (+2/0) at 1.45 eV.", "At a charge of +2, its nearest B (at first 1.82 Å away) moves about 0.6 Å outwards. At a charge of 0, one Tl atom nearby moves 1.6 Å towards the site, and then has 1 B at 2.79 Å, 2 S at 2.84 to 3.16 Å and 2 Tl at 3.47 to 3.58 Å."]}, "run_times": {"this_property": ["Our DFT code, r²SCAN single point (14 atoms, 36 k-points): 4 s on 4 vCPUs (AMD EPYC).", "Our DFT code, r²SCAN single point (14 atoms, 120 k-points): 9 s on 16 vCPUs (Intel Xeon).", "Our DFT code, HSE06 single point with band energies (14 atoms, 32 k-points, bands at 6 k-points): 3.9 min on 16 vCPUs (Intel Xeon).", "Our DFT code, r²SCAN single point with band energies (14 atoms, 72 k-points, bands at 4 k-points): 10 s on 4 vCPUs (AMD EPYC).", "Our DFT code, r²SCAN DFPT Γ-point phonons, permittivity and Born charges with their ground state (14 atoms, 40 k-points, further k-points of its own for the field's response): 85 s on 16 vCPUs (AMD EPYC).", "Our DFT code, r²SCAN DFPT Γ-point phonons with their ground state (14 atoms, 168 k-points): 70 s on 16 vCPUs (AMD EPYC).", "pydefect, finite-size charge corrections, 18 runs: 2 to 3 s each on 4 vCPUs (AMD EPYC), summing to 47 s.", "Its runs, timed or not, include those on the perfect crystal, and the semilocal search for the defect's structures."]}}